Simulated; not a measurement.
{"formula": "Cs2KTl3Br6", "space_group": "C2/m", "property": "refractive index and optical absorption", "method": {"name": "r²SCAN+rVV10 by independent particles, moved to HSE06's gap, without excitons, local fields, phonons or spin–orbit coupling", "program": "dft", "known_error": "In our tests on 54 crystals with direct gaps over 1.2 eV, it missed the refractive index measured below the gap by 3% on average, while Abbe numbers were about a quarter too high, and absorption near the edge was often only half the measured."}, "notes": ["If p, d or f levels of Tl form a band edge, spin–orbit coupling mixes them, which can shrink the spread between polarisations.", "The onsets share the error of HSE06's gap. In our tests on ten halides of Tl or Pb, HSE06 without spin–orbit coupling missed the measured gap by 0.3 eV on average, either way.", "In our tests on five halides of Tl or Pb, HSE06's gap with the coupling was 0.4 to 1.0 eV narrower than the measured one.", "Coordinates of k are in the reciprocal axes of the conventional cell.", "The remaining notes are on the crystal's structure and ground state.", "Without spin–orbit coupling, the gap in r²SCAN+rVV10 of a halide of Tl or Pb is typically about 10% too narrow.", "With spin–orbit coupling a gap in r²SCAN+rVV10 is usually too narrow, so it needn't be nearer the real one than the gap without."], "caution": "Some of these results are doubtful; see the notes after them.", "structure": {"cell": {"a": 19.703, "b": 5.06, "c": 9.088, "beta": 89.87}, "sites": [["Cs", "4i", 0.3169, 0, 0.7528], ["K", "2a", 0, 0, 0], ["Tl", "2c", 0, 0, 0.5], ["Tl", "4i", 0.34, 0, 0.2528], ["Br", "4i", 0.1613, 0, -0.0207], ["Br", "4i", 0.1641, 0, 0.5148], ["Br", "4i", 0.497, 0, 0.2466]], "relaxed_in": "r²SCAN+rVV10", "starting_structure": "a calculated one from the Alexandria database"}, "values": {"refractive_index_at_long_wavelengths": 1.91, "electronic_permittivity": 3.64, "refractive_index_at_589_nm": 1.97, "refractive_index_at_589_nm_by_polarisation": {"along c": 1.94, "along a": 1.97, "along b": 1.99}, "birefringence_at_long_wavelengths": 0.044, "birefringence_at_589_nm": 0.051, "abbe_number": 21, "onset_of_direct_absorption_at_1_per_μm_eV": 4.36, "onset_above_band_gap_eV": 0.21, "onset_of_direct_absorption_at_10_per_μm_eV": 4.77, "direct_absorption_at_589_nm_per_μm": 0, "efficiency_of_an_ideal_solar_cell_0.5_μm_thick_by_direct_absorption_percent": 0.0}, "ground_state": {"method": "r²SCAN+rVV10", "program": "dft", "energy_above_hull_meV_per_atom": 36, "magnetic_order": "none"}, "notes_on_the_results": {"notes": ["Every transition is moved up by 0.54 eV, which makes the least direct gap 4.25 eV, as in HSE06. The band gap in HSE06 is 4.15 eV, and without phonons nothing is absorbed between the two.", "The transition across r²SCAN+rVV10's least direct gap, at the zone-boundary point k = (1, 0, 0.5), is allowed: its Kane energy 2|p|²/m is 1.03 eV, as a mean over polarisations.", "Some polarisation reaches 1 per μm at 4.26 eV, and at 4.52 eV all of them do, a spread of 0.26 eV. The first polarisation lies at 43° from a and the last along b, 90° apart.", "Up to 11 eV, the mean ε₂, smoothed by 0.1 eV, has peaks of 7.5 at 6.2 eV and 3.1 at 10.1 eV.", "Spin–orbit coupling, which is left out, narrows the least direct gap by 0.28 eV, and may move the onsets by as much.", "The remaining notes are on the crystal's structure and ground state.", "The crystal's relaxation moved far from the starting structure."]}, "run_times": {"this_property": ["HSE06 single point with band energies (12 atoms, 10 k-points, bands at 6 k-points): 22 s on 16 vCPUs (Intel Xeon).", "r²SCAN+rVV10 single point with independent-particle optics (12 atoms, 48 k-points, 131 bands, k·p interpolation between the k-points): 2.5 min on 4 vCPUs (Intel Xeon).", "r²SCAN+rVV10 single point with independent-particle optics (12 atoms, 48 k-points, 1 k-point for the optics, 36 empty bands): 72 s on 4 vCPUs (Intel Xeon).", "Together these used 21 vCPU-minutes."]}}